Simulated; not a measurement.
{"material": "Si₀.₇₅Ge₀.₂₅/Si₀.₃₄₃₇₅Ge₀.₆₅₆₂₅ on Si₀.₅₆₂₅Ge₀.₄₃₇₅(001)", "family": "junctions of silicon, germanium and tin", "design": {"substrate": "Si0.5625Ge0.4375", "face": "001", "first": "Si0.75Ge0.25", "second": "Si0.34375Ge0.65625"}, "junction": "Si₀.₇₅Ge₀.₂₅/Si₀.₃₄₃₇₅Ge₀.₆₅₆₂₅ on Si₀.₅₆₂₅Ge₀.₄₃₇₅(001)", "substrate": "Si0.5625Ge0.4375", "face": "001", "method": "VASP. Each layer is strained to the substrate's lattice and relaxed in r²SCAN+rVV10. Its band edges are HSE06's, plus the shift that spin–orbit coupling gives the valence edge in r²SCAN. A superlattice of the two, relaxed in r²SCAN, lines them up. An alloy's conduction edge is the centre of its lowest unfolded valley. Its valence edge comes from the centre of its cell's three top levels, split again by the standard three-band formula, with its parents' calculated splitting under this strain and the cell's own strength of spin–orbit coupling.", "check_against_measurements": {"summary": "Against 19 measured junctions on (001), the barrier for holes missed by 0.10 eV on average, which passed narrowly. Most were measured by only one laboratory each, 17 have pure silicon as one side, and only three differ in tin, by up to 10%. The four barriers for electrons all join silicon to alloys with at most 35% germanium, so those in germanium-rich or tin alloys are unchecked, as are junctions of germanium with its tin alloys, the (110) face and the gaps.", "properties": {"barrier for holes": {"bar": "met", "least_change_taken_as_resolved": "0.2 eV"}, "barrier for electrons": {"bar": "missed, with only four measured junctions against the six needed, though those were 0.05 eV off on average", "least_change_taken_as_resolved": "0.2 eV"}}}, "limits": "The atoms are at rest and the interfaces abrupt. Each layer is taken as coherent and uniform, whether or not it could be grown so. This method's gaps are mostly too small, by up to about 0.3 eV in cubic III–V compounds, 0.5 in cubic II–VI ones and 0.9 in ZnO, so it can close a narrow gap that is really open. Against the centre of the top levels in cells of 256 atoms, in r²SCAN without spin–orbit coupling, an alloy's valence edge was mostly within 0.04 eV, but up to 0.12 too low in alloys of very unlike anions, whose highest, partly localised level lay up to 0.18 above it. The small cell also mixes the valleys, so the conduction edge can lie 0.3 eV above the cell's lowest level, and is then uncertain by about 0.1.", "definition": "A barrier is the step in energy that a carrier meets in passing from the first layer into the second, as the mean of the superlattice's two interfaces. For electrons it is the second layer's conduction edge less the first's, and for holes the first layer's valence edge less the second's.", "barriers_eV": {"HSE06": {"electrons": 0.311, "holes": -0.288}, "HSE06 with spin–orbit coupling": {"electrons": 0.311, "holes": -0.341}}, "alignment_as_calculated": "of type II, with electrons in the first layer and holes in the second, whose edges lie 0.57 eV apart", "first_layer": {"material": "Si0.75Ge0.25", "cell": "one special quasirandom structure of 32 atoms", "unstrained_a_by_Vegards_law_A": 5.486, "mean_strain_in_plane_percent": 0.75, "strain_along_growth_axis_percent": -0.76, "mean_tensile_stress_in_plane_GPa": 1.5, "mean_bond_lengths_A": {"Ge–Ge": 2.437, "Si–Ge": 2.397, "Si–Si": 2.365}, "band_gap_eV": {"HSE06": 0.929, "HSE06 with spin–orbit coupling": 0.91}, "HSE06_valleys_above_conduction_edge_eV": {"Δ": [0.16, 0.16, 0.0], "X": [0.24, 0.27, 0.12], "L": [0.8, 0.82, 0.81, 0.82], "Γ": [2.15]}, "splitting_of_top_two_valence_bands_from_its_parents_under_this_strain_eV": 0.076, "small_cells_own_highest_level_above_the_valence_edge_eV": 0.004, "structure_before_relaxing": {"cell_A": [[7.816, 0.0, 0.0], [0.0, 7.816, 0.0], [0.0, 0.0, 10.895]], "symbols": ["Si", "Si", "Si", "Ge", "Ge", "Si", "Si", "Si", "Si", "Si", "Si", "Si", "Ge", "Si", "Ge", "Si", "Si", "Si", "Si", "Si", "Ge", "Si", "Si", "Si", "Si", "Ge", "Ge", "Si", "Si", "Ge", "Si", "Si"], "positions_A": [[0.0, 0.0, 0.681], [1.954, 0.0, 2.043], [1.954, 1.954, 3.405], [0.0, 1.954, 4.767], [0.0, 0.0, 6.129], [1.954, 0.0, 7.491], [1.954, 1.954, 8.853], [0.0, 1.954, 10.215], [0.0, 3.908, 0.681], [1.954, 3.908, 2.043], [1.954, 5.862, 3.405], [0.0, 5.862, 4.767], [0.0, 3.908, 6.129], [1.954, 3.908, 7.491], [1.954, 5.862, 8.853], [0.0, 5.862, 10.215], [3.908, 0.0, 0.681], [5.862, 0.0, 2.043], [5.862, 1.954, 3.405], [3.908, 1.954, 4.767], [3.908, 0.0, 6.129], [5.862, 0.0, 7.491], [5.862, 1.954, 8.853], [3.908, 1.954, 10.215], [3.908, 3.908, 0.681], [5.862, 3.908, 2.043], [5.862, 5.862, 3.405], [3.908, 5.862, 4.767], [3.908, 3.908, 6.129], [5.862, 3.908, 7.491], [5.862, 5.862, 8.853], [3.908, 5.862, 10.215]]}, "structure_after_relaxing": {"cell_A": [[7.816, 0.0, 0.0], [0.0, 7.816, 0.0], [0.0, 0.0, 10.888]], "symbols": ["Si", "Si", "Si", "Ge", "Ge", "Si", "Si", "Si", "Si", "Si", "Si", "Si", "Ge", "Si", "Ge", "Si", "Si", "Si", "Si", "Si", "Ge", "Si", "Si", "Si", "Si", "Ge", "Ge", "Si", "Si", "Ge", "Si", "Si"], "positions_A": [[0.004, 0.008, 0.686], [1.961, -0.003, 2.031], [1.982, 1.953, 3.36], [0.003, 1.945, 4.716], [0.004, -0.019, 6.154], [1.959, 0.024, 7.516], [1.958, 1.953, 8.856], [0.01, 1.951, 10.207], [0.024, 3.902, 0.66], [1.958, 3.911, 2.024], [1.958, 5.863, 3.382], [0.032, 5.869, 4.745], [0.026, 3.926, 6.124], [1.982, 3.884, 7.494], [1.962, 5.863, 8.863], [-0.016, 5.866, 10.234], [3.904, 0.004, 0.681], [5.854, 0.024, 2.018], [5.833, 1.933, 3.386], [3.903, 1.97, 4.738], [3.904, 0.007, 6.131], [5.858, -0.003, 7.532], [5.859, 1.934, 8.881], [3.899, 1.947, 10.212], [3.885, 3.906, 0.655], [5.859, 3.883, 2.01], [5.858, 5.884, 3.41], [3.876, 5.846, 4.765], [3.883, 3.901, 6.103], [5.833, 3.912, 7.511], [5.856, 5.883, 8.889], [3.926, 5.87, 10.239]]}}, "second_layer": {"material": "Si0.34375Ge0.65625", "cell": "one special quasirandom structure of 32 atoms", "unstrained_a_by_Vegards_law_A": 5.575, "mean_strain_in_plane_percent": -0.86, "strain_along_growth_axis_percent": 0.4, "mean_tensile_stress_in_plane_GPa": -1.2, "mean_bond_lengths_A": {"Ge–Ge": 2.43, "Si–Ge": 2.392, "Si–Si": 2.354}, "band_gap_eV": {"HSE06": 0.951, "HSE06 with spin–orbit coupling": 0.879}, "HSE06_valleys_above_conduction_edge_eV": {"Δ": [0.0, 0.0, 0.09], "X": [0.14, 0.11, 0.19], "L": [0.31, 0.29, 0.27, 0.3], "Γ": [1.13]}, "splitting_of_top_two_valence_bands_from_its_parents_under_this_strain_eV": 0.066, "small_cells_own_highest_level_above_the_valence_edge_eV": -0.001, "structure_before_relaxing": {"cell_A": [[7.816, 0.0, 0.0], [0.0, 7.816, 0.0], [0.0, 0.0, 11.241]], "symbols": ["Ge", "Ge", "Ge", "Si", "Si", "Ge", "Ge", "Ge", "Ge", "Ge", "Si", "Ge", "Si", "Si", "Si", "Ge", "Ge", "Ge", "Ge", "Ge", "Si", "Si", "Ge", "Ge", "Ge", "Si", "Si", "Ge", "Ge", "Ge", "Si", "Ge"], "positions_A": [[0.0, 0.0, 0.703], [1.954, 0.0, 2.108], [1.954, 1.954, 3.513], [0.0, 1.954, 4.918], [0.0, 0.0, 6.323], [1.954, 0.0, 7.728], [1.954, 1.954, 9.133], [0.0, 1.954, 10.538], [0.0, 3.908, 0.703], [1.954, 3.908, 2.108], [1.954, 5.862, 3.513], [0.0, 5.862, 4.918], [0.0, 3.908, 6.323], [1.954, 3.908, 7.728], [1.954, 5.862, 9.133], [0.0, 5.862, 10.538], [3.908, 0.0, 0.703], [5.862, 0.0, 2.108], [5.862, 1.954, 3.513], [3.908, 1.954, 4.918], [3.908, 0.0, 6.323], [5.862, 0.0, 7.728], [5.862, 1.954, 9.133], [3.908, 1.954, 10.538], [3.908, 3.908, 0.703], [5.862, 3.908, 2.108], [5.862, 5.862, 3.513], [3.908, 5.862, 4.918], [3.908, 3.908, 6.323], [5.862, 3.908, 7.728], [5.862, 5.862, 9.133], [3.908, 5.862, 10.538]]}, "structure_after_relaxing": {"cell_A": [[7.816, 0.0, 0.0], [0.0, 7.816, 0.0], [0.0, 0.0, 11.194]], "symbols": ["Ge", "Ge", "Ge", "Si", "Si", "Ge", "Ge", "Ge", "Ge", "Ge", "Si", "Ge", "Si", "Si", "Si", "Ge", "Ge", "Ge", "Ge", "Ge", "Si", "Si", "Ge", "Ge", "Ge", "Si", "Si", "Ge", "Ge", "Ge", "Si", "Ge"], "positions_A": [[0.004, -0.017, 0.694], [1.947, -0.028, 2.129], [1.924, 1.947, 3.546], [-0.004, 1.957, 4.959], [-0.027, 0.008, 6.291], [1.95, -0.027, 7.662], [1.95, 1.981, 9.061], [-0.004, 1.956, 10.496], [-0.031, 3.927, 0.717], [1.951, 3.935, 2.133], [1.95, 5.868, 3.524], [-0.004, 5.858, 4.903], [0.024, 3.899, 6.296], [1.923, 3.935, 7.683], [1.945, 5.839, 9.055], [-0.004, 5.862, 10.436], [3.904, -0.013, 0.698], [5.869, -0.027, 2.127], [5.893, 1.982, 3.523], [3.914, 1.931, 4.939], [3.937, -0.017, 6.311], [5.867, -0.028, 7.661], [5.865, 1.923, 9.055], [3.911, 1.96, 10.49], [3.939, 3.923, 0.722], [5.866, 3.935, 2.133], [5.868, 5.838, 3.502], [3.913, 5.885, 4.881], [3.882, 3.924, 6.319], [5.893, 3.934, 7.684], [5.869, 5.89, 9.05], [3.911, 5.858, 10.431]]}}, "superlattice_before_relaxing": {"cell_A": [[7.816, 0.0, 0.0], [0.0, 7.816, 0.0], [0.0, 0.0, 33.124]], "symbols": ["Si", "Si", "Si", "Ge", "Ge", "Si", "Si", "Si", "Si", "Si", "Si", "Si", "Ge", "Si", "Ge", "Si", "Si", "Si", "Si", "Si", "Ge", "Si", "Si", "Si", "Si", "Ge", "Ge", "Si", "Si", "Ge", "Si", "Si", "Si", "Si", "Si", "Ge", "Si", "Si", "Si", "Si", "Si", "Si", "Si", "Si", "Si", "Ge", "Ge", "Si", "Ge", "Ge", "Ge", "Si", "Si", "Ge", "Ge", "Ge", "Ge", "Ge", "Si", "Ge", "Si", "Si", "Si", "Ge", "Ge", "Ge", "Ge", "Ge", "Si", "Si", "Ge", "Ge", "Ge", "Si", "Si", "Ge", "Ge", "Ge", "Si", "Ge", "Ge", "Ge", "Ge", "Si", "Ge", "Ge", "Si", "Ge", "Ge", "Ge", "Ge", "Ge", "Ge", "Si", "Si", "Ge"], "positions_A": [[0.004, 0.008, 0.686], [1.961, 7.814, 2.031], [1.982, 1.953, 3.36], [0.003, 1.945, 4.716], [0.004, 7.797, 6.154], [1.959, 0.024, 7.516], [1.958, 1.953, 8.856], [0.01, 1.951, 10.207], [0.024, 3.902, 0.66], [1.958, 3.911, 2.024], [1.958, 5.863, 3.382], [0.032, 5.869, 4.745], [0.026, 3.926, 6.124], [1.982, 3.884, 7.494], [1.962, 5.863, 8.863], [7.8, 5.866, 10.234], [3.904, 0.004, 0.681], [5.854, 0.024, 2.018], [5.833, 1.933, 3.386], [3.903, 1.97, 4.738], [3.904, 0.007, 6.131], [5.858, 7.813, 7.532], [5.859, 1.934, 8.881], [3.899, 1.947, 10.212], [3.885, 3.906, 0.655], [5.859, 3.883, 2.01], [5.858, 5.884, 3.41], [3.876, 5.846, 4.765], [3.883, 3.901, 6.103], [5.833, 3.912, 7.511], [5.856, 5.883, 8.889], [3.926, 5.87, 10.239], [0.004, 0.008, 11.575], [1.961, 7.814, 12.919], [1.982, 1.953, 14.248], [0.003, 1.945, 15.604], [0.024, 3.902, 11.548], [1.958, 3.911, 12.912], [1.958, 5.863, 14.27], [0.032, 5.869, 15.633], [3.904, 0.004, 11.569], [5.854, 0.024, 12.906], [5.833, 1.933, 14.274], [3.903, 1.97, 15.626], [3.885, 3.906, 11.543], [5.859, 3.883, 12.898], [5.858, 5.884, 14.298], [3.876, 5.846, 15.653], [0.004, 7.8, 17.026], [1.947, 7.788, 18.461], [1.924, 1.947, 19.879], [7.812, 1.957, 21.291], [7.789, 0.008, 22.623], [1.95, 7.79, 23.994], [1.95, 1.981, 25.394], [7.812, 1.956, 26.828], [7.786, 3.927, 17.049], [1.951, 3.935, 18.466], [1.95, 5.868, 19.856], [7.813, 5.858, 21.236], [0.024, 3.899, 22.629], [1.923, 3.935, 24.016], [1.945, 5.839, 25.387], [7.812, 5.862, 26.769], [3.904, 7.804, 17.031], [5.869, 7.79, 18.46], [5.893, 1.982, 19.856], [3.914, 1.931, 21.271], [3.937, 7.799, 22.644], [5.867, 7.788, 23.993], [5.865, 1.923, 25.388], [3.911, 1.96, 26.823], [3.939, 3.923, 17.055], [5.866, 3.935, 18.465], [5.868, 5.838, 19.834], [3.913, 5.885, 21.213], [3.882, 3.924, 22.651], [5.893, 3.934, 24.017], [5.869, 5.89, 25.382], [3.911, 5.858, 26.763], [0.004, 7.8, 28.221], [1.947, 7.788, 29.656], [1.924, 1.947, 31.073], [7.812, 1.957, 32.486], [7.786, 3.927, 28.243], [1.951, 3.935, 29.66], [1.95, 5.868, 31.051], [7.813, 5.858, 32.43], [3.904, 7.804, 28.225], [5.869, 7.79, 29.654], [5.893, 1.982, 31.05], [3.914, 1.931, 32.466], [3.939, 3.923, 28.249], [5.866, 3.935, 29.66], [5.868, 5.838, 31.029], [3.913, 5.885, 32.407]]}, "superlattice_after_relaxing": {"cell_A": [[7.816, 0.0, 0.0], [0.0, 7.816, 0.0], [0.0, 0.0, 33.124]], "symbols": ["Si", "Si", "Si", "Ge", "Ge", "Si", "Si", "Si", "Si", "Si", "Si", "Si", "Ge", "Si", "Ge", "Si", "Si", "Si", "Si", "Si", "Ge", "Si", "Si", "Si", "Si", "Ge", "Ge", "Si", "Si", "Ge", "Si", "Si", "Si", "Si", "Si", "Ge", "Si", "Si", "Si", "Si", "Si", "Si", "Si", "Si", "Si", "Ge", "Ge", "Si", "Ge", "Ge", "Ge", "Si", "Si", "Ge", "Ge", "Ge", "Ge", "Ge", "Si", "Ge", "Si", "Si", "Si", "Ge", "Ge", "Ge", "Ge", "Ge", "Si", "Si", "Ge", "Ge", "Ge", "Si", "Si", "Ge", "Ge", "Ge", "Si", "Ge", "Ge", "Ge", "Ge", "Si", "Ge", "Ge", "Si", "Ge", "Ge", "Ge", "Ge", "Ge", "Ge", "Si", "Si", "Ge"], "positions_A": [[-0.003, 0.02, 0.696], [1.959, 7.811, 2.036], [1.983, 1.95, 3.368], [0.002, 1.943, 4.722], [0.004, 7.797, 6.165], [1.96, 0.025, 7.524], [1.959, 1.954, 8.862], [0.012, 1.951, 10.211], [0.028, 3.889, 0.678], [1.955, 3.913, 2.045], [1.956, 5.866, 3.395], [0.033, 5.871, 4.759], [0.027, 3.924, 6.132], [1.983, 3.883, 7.501], [1.963, 5.862, 8.869], [7.801, 5.866, 10.24], [3.91, -0.01, 0.699], [5.855, 0.015, 2.033], [5.831, 1.933, 3.391], [3.904, 1.97, 4.745], [3.904, 0.007, 6.139], [5.857, 7.814, 7.542], [5.859, 1.933, 8.89], [3.898, 1.946, 10.217], [3.879, 3.918, 0.687], [5.86, 3.89, 2.023], [5.86, 5.883, 3.429], [3.875, 5.846, 4.775], [3.883, 3.901, 6.11], [5.832, 3.911, 7.519], [5.856, 5.884, 8.898], [3.925, 5.871, 10.247], [0.007, 0.009, 11.578], [1.96, 7.816, 12.933], [1.982, 1.963, 14.26], [0.003, 1.957, 15.619], [0.024, 3.901, 11.551], [1.959, 3.91, 12.912], [1.958, 5.855, 14.275], [0.026, 5.858, 15.628], [3.902, 0.006, 11.578], [5.858, 0.028, 12.903], [5.835, 1.93, 14.279], [3.907, 1.956, 15.629], [3.885, 3.904, 11.545], [5.858, 3.879, 12.9], [5.86, 5.888, 14.287], [3.884, 5.86, 15.643], [0.009, 7.787, 17.016], [1.949, 7.796, 18.457], [1.923, 1.945, 19.882], [7.81, 1.957, 21.287], [7.787, 0.007, 22.615], [1.95, 7.789, 23.986], [1.949, 1.982, 25.388], [7.811, 1.955, 26.823], [7.797, 3.937, 17.043], [1.954, 3.927, 18.467], [1.953, 5.869, 19.845], [7.812, 5.858, 21.223], [0.022, 3.9, 22.622], [1.923, 3.936, 24.008], [1.945, 5.838, 25.381], [7.811, 5.863, 26.762], [3.9, 7.817, 17.014], [5.868, 7.792, 18.445], [5.894, 1.982, 19.845], [3.916, 1.93, 21.266], [3.938, 7.799, 22.637], [5.867, 7.788, 23.987], [5.865, 1.922, 25.381], [3.912, 1.96, 26.817], [3.929, 3.908, 17.033], [5.864, 3.932, 18.446], [5.865, 5.836, 19.818], [3.914, 5.885, 21.204], [3.883, 3.925, 22.644], [5.893, 3.935, 24.011], [5.87, 5.89, 25.375], [3.912, 5.858, 26.754], [0.003, 7.798, 28.216], [1.949, 7.785, 29.648], [1.925, 1.951, 31.051], [7.82, 1.954, 32.463], [7.783, 3.928, 28.236], [1.949, 3.939, 29.647], [1.951, 5.865, 31.045], [7.815, 5.863, 32.43], [3.904, 7.801, 28.217], [5.866, 7.788, 29.649], [5.89, 1.98, 31.043], [3.904, 1.954, 32.46], [3.941, 3.925, 28.242], [5.866, 3.938, 29.657], [5.864, 5.84, 31.031], [3.908, 5.863, 32.416]]}, "run_times": ["r²SCAN+rVV10 relaxation of a strained layer in VASP, 2 runs (32 atoms): 1,045 to 2,907 s each on 16 vCPUs (AMD EPYC).", "r²SCAN and HSE06 levels of a strained layer in VASP, 2 runs (32 atoms): 1,284 to 3,676 s each on 16 vCPUs (AMD EPYC, Intel Xeon).", "r²SCAN levels of a strained layer, without and with spin–orbit coupling, in VASP, 2 runs (32 atoms): 420 to 603 s each on 16 vCPUs (AMD EPYC, Intel Xeon).", "r²SCAN relaxation of the superlattice in VASP (96 atoms): 462 s on 60 vCPUs (AMD EPYC)."]}